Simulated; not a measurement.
{"material": "amorphous Al₀.₅Si₀.₅O₁.₀₇N₀.₄₆ on GaN", "family": "amorphous insulators on GaN and silicon carbide", "design": {"channel": "GaN", "host": "Al", "guest": "Si", "share": 0.5, "nitrogen": 0.3}, "what": "one periodic stack of amorphous Al₀.₅Si₀.₅O₁.₀₇N₀.₄₆ and GaN(0001), with two interfaces", "formula": "Al26Ga120H18N146O61Si26", "method": "Quenched from the melt with the learned potential PET-MAD, and partly relaxed in r²SCAN with the channel's inner planes held. The barriers use this stack's line-up, HSE06 edges for the channel, and dielectric-dependent PBE0 edges for the vibrating glass. The channel is two mirrored halves, whose backs are capped with hydrogen and face each other across a gap.", "check_against_measurements": {"summary": "Barriers for holes were compared with 18 photoemission values from three groups, mostly of simple oxides on GaN. A change of insulator within one group's values was 0.63 eV off, against 1.03 eV for predicting no change, but among the metal oxides alone it was hardly better than predicting no change. Barriers for electrons failed the same check (1.6 eV off, no better than no change), and oxynitrides, the interface's own dipole and the other properties are unchecked.", "properties": {"barrier for holes": {"bar": "missed, with an error in a change of 0.63 eV, where 0.5 was allowed and predicting no change gives 1.03", "least_change_taken_as_resolved": "0.65 eV"}}, "failed": {"barrier for electrons": "an error in a change of 1.63 eV, against a bar of 0.50 and 1.60 for predicting no change"}}, "known_limit": "Against 12 measured cases on GaN and SiC, ten of this method's conduction edges were within about 0.8 eV, as often high as low. MgO's was about 3 eV too low, and that of an oxide of Al and Ti 1.5 eV too high. So a change in the barrier for electrons between insulators was no better than predicting none.", "caveats": ["By our own rule, a cell is partly crystallised if its cations' strongest Bragg peak is over half a perfect crystal's. Glassy ones have 0.15 to 0.4 of it, and some lie between.", "The hybrid's gaps of these glasses can miss those of real films by about 2 eV either way. Silica's is 9.9 eV against a measured 8.9 (Afanas'ev and Stesmans, 2000), and MgO's barriers on GaN are 2.3 eV for holes and 0.1 for electrons, against a measured 1.2 and 2.8 (Supardan and colleagues, 2019)."], "against_photoemission": "This very pair wasn't compared. In the check's Al₂O₃ on GaN, the insulator's conduction edge over the channel's valence edge is 0.13 eV above the median of 3 series of measurements (whose values span 0.8 eV), and the barrier for holes is within 0.1 eV of the median of 2 series of measurements (whose values span 0.8 eV). In the check's Al₀.₆₄Ti₀.₃₆O₁.₆₈ on GaN, the insulator's conduction edge over the channel's valence edge is 1.55 eV above one group's measured value, and the barrier for holes is 0.66 eV above one group's measured value. In the check's SiO₂ on GaN, the barrier for holes is within 0.1 eV of the median of 2 series of measurements (whose values span 1.2 eV). Nitrogen moves the valence edge, and this design may miss by another amount.", "quench_ps": 13.8, "partly_crystallised": false, "strongest_bragg_peak_of_the_cations": 0.238, "barriers_ev": {"electrons": 2.97, "holes": 0.291}, "r2scan_gap_at_one_k_point_ev": 0.188, "largest_force_left_ev_angstrom": 0.116, "structure_from_learned_potential": {"lattice_angstrom": [[9.567, 5.524, 0.0], [-9.567, 5.524, 0.0], [0.0, 0.0, 47.169]], "sites_fractional": [["Ga", 0.0048, 0.5002, 0.5924], ["Ga", 0.1593, 0.8343, 0.5963], ["Ga", 0.9985, 0.0082, 0.5931], ["Ga", 0.1668, 0.3352, 0.5923], ["Ga", 0.3336, 0.6665, 0.5913], ["Ga", 0.3351, 0.1679, 0.5875], ["Ga", 0.5071, 0.5073, 0.5976], ["Ga", 0.6659, 0.8377, 0.5958], ["Ga", 0.4974, 0.0018, 0.5905], ["Ga", 0.6716, 0.3303, 0.5972], ["Ga", 0.8376, 0.6688, 0.5949], ["Ga", 0.8355, 0.1691, 0.5965], ["N", 0.1682, 0.6707, 0.5809], ["N", 0.3254, 0.9974, 0.5798], ["N", 0.1691, 0.1708, 0.5802], ["N", 0.3379, 0.499, 0.5809], ["N", 0.4987, 0.8329, 0.5797], ["N", 0.5051, 0.3372, 0.5834], ["N", 0.6699, 0.6713, 0.5815], ["N", 0.8294, 0.001, 0.5813], ["N", 0.6702, 0.168, 0.5807], ["N", 0.8356, 0.4983, 0.5814], ["N", 0.9958, 0.839, 0.5802], ["N", 0.0008, 0.3342, 0.58], ["Ga", 0.1666, 0.6677, 0.5393], ["Ga", 0.3314, 0.9976, 0.5384], ["Ga", 0.1654, 0.1667, 0.5383], ["Ga", 0.3349, 0.4997, 0.5395], ["Ga", 0.5007, 0.8329, 0.5388], ["Ga", 0.5034, 0.3366, 0.5398], ["Ga", 0.6677, 0.6681, 0.5402], ["Ga", 0.8318, 0.9996, 0.5399], ["Ga", 0.6687, 0.1681, 0.5397], ["Ga", 0.8334, 0.4998, 0.5398], ["Ga", 0.9989, 0.8335, 0.5395], ["Ga", 0.999, 0.333, 0.539], ["N", 0.0, 0.5, 0.5262], ["N", 0.1667, 0.8333, 0.5262], ["N", 0.0, 0.0, 0.5262], ["N", 0.1667, 0.3333, 0.5262], ["N", 0.3333, 0.6667, 0.5262], ["N", 0.3333, 0.1667, 0.5262], ["N", 0.5, 0.5, 0.5262], ["N", 0.6667, 0.8333, 0.5262], ["N", 0.5, 0.0, 0.5262], ["N", 0.6667, 0.3333, 0.5262], ["N", 0.8333, 0.6667, 0.5262], ["N", 0.8333, 0.1667, 0.5262], ["Ga", 0.0, 0.5, 0.4847], ["Ga", 0.1667, 0.8333, 0.4847], ["Ga", 0.0, 0.0, 0.4847], ["Ga", 0.1667, 0.3333, 0.4847], ["Ga", 0.3333, 0.6667, 0.4847], ["Ga", 0.3333, 0.1667, 0.4847], ["Ga", 0.5, 0.5, 0.4847], ["Ga", 0.6667, 0.8333, 0.4847], ["Ga", 0.5, 0.0, 0.4847], ["Ga", 0.6667, 0.3333, 0.4847], ["Ga", 0.8333, 0.6667, 0.4847], ["Ga", 0.8333, 0.1667, 0.4847], ["N", 0.1667, 0.6667, 0.4711], ["N", 0.3333, 1.0, 0.4711], ["N", 0.1667, 0.1667, 0.4711], ["N", 0.3333, 0.5, 0.4711], ["N", 0.5, 0.8333, 0.4711], ["N", 0.5, 0.3333, 0.4711], ["N", 0.6667, 0.6667, 0.4711], ["N", 0.8333, 1.0, 0.4711], ["N", 0.6667, 0.1667, 0.4711], ["N", 0.8333, 0.5, 0.4711], ["N", 0.0, 0.8333, 0.4711], ["N", 1.0, 0.3333, 0.4711], ["Ga", 0.1667, 0.6667, 0.4296], ["Ga", 0.3333, 1.0, 0.4296], ["Ga", 0.1667, 0.1667, 0.4296], ["Ga", 0.3333, 0.5, 0.4296], ["Ga", 0.5, 0.8333, 0.4296], ["Ga", 0.5, 0.3333, 0.4296], ["Ga", 0.6667, 0.6667, 0.4296], ["Ga", 0.8333, 1.0, 0.4296], ["Ga", 0.6667, 0.1667, 0.4296], ["Ga", 0.8333, 0.5, 0.4296], ["Ga", 0.0, 0.8333, 0.4296], ["Ga", 1.0, 0.3333, 0.4296], ["N", 0.0, 0.5, 0.4161], ["N", 0.1667, 0.8333, 0.4161], ["N", 0.0, 0.0, 0.4161], ["N", 0.1667, 0.3333, 0.4161], ["N", 0.3333, 0.6667, 0.4161], ["N", 0.3333, 0.1667, 0.4161], ["N", 0.5, 0.5, 0.4161], ["N", 0.6667, 0.8333, 0.4161], ["N", 0.5, 0.0, 0.4161], ["N", 0.6667, 0.3333, 0.4161], ["N", 0.8333, 0.6667, 0.4161], ["N", 0.8333, 0.1667, 0.4161], ["Ga", 0.0, 0.5, 0.3746], ["Ga", 0.1667, 0.8333, 0.3746], ["Ga", 0.0, 0.0, 0.3746], ["Ga", 0.1667, 0.3333, 0.3746], ["Ga", 0.3333, 0.6667, 0.3746], ["Ga", 0.3333, 0.1667, 0.3746], ["Ga", 0.5, 0.5, 0.3746], ["Ga", 0.6667, 0.8333, 0.3746], ["Ga", 0.5, 0.0, 0.3746], ["Ga", 0.6667, 0.3333, 0.3746], ["Ga", 0.8333, 0.6667, 0.3746], ["Ga", 0.8333, 0.1667, 0.3746], ["N", 0.1667, 0.6667, 0.361], ["N", 0.3333, 1.0, 0.361], ["N", 0.1667, 0.1667, 0.361], ["N", 0.3333, 0.5, 0.361], ["N", 0.5, 0.8333, 0.361], ["N", 0.5, 0.3333, 0.361], ["N", 0.6667, 0.6667, 0.361], ["N", 0.8333, 1.0, 0.361], ["N", 0.6667, 0.1667, 0.361], ["N", 0.8333, 0.5, 0.361], ["N", 0.0, 0.8333, 0.361], ["N", 1.0, 0.3333, 0.361], ["H", 0.3333, 1.0, 0.3394], ["H", 0.1667, 0.1667, 0.3394], ["H", 0.3333, 0.5, 0.3394], ["H", 0.5, 0.8333, 0.3394], ["H", 0.6667, 0.6667, 0.3394], ["H", 0.6667, 0.1667, 0.3394], ["H", 0.8333, 0.5, 0.3394], ["H", 0.0, 0.8333, 0.3394], ["H", 1.0, 0.3333, 0.3394], ["Ga", 0.0055, 0.5019, 0.0042], ["Ga", 0.1713, 0.838, 0.0006], ["Ga", 0.0019, 0.0008, 0.0006], ["Ga", 0.1712, 0.346, 0.9992], ["Ga", 0.3433, 0.6754, 0.0028], ["Ga", 0.342, 0.1713, 0.9985], ["Ga", 0.4942, 0.4938, 0.9984], ["Ga", 0.6709, 0.8357, 0.9982], ["Ga", 0.5056, 0.0037, 0.0023], ["Ga", 0.6727, 0.3401, 0.9986], ["Ga", 0.8456, 0.6676, 0.994], ["Ga", 0.837, 0.1679, 0.0005], ["N", 0.1706, 0.6703, 0.0138], ["N", 0.3374, 0.0047, 0.0133], ["N", 0.1724, 0.1728, 0.0104], ["N", 0.3375, 0.5051, 0.0156], ["N", 0.5098, 0.8418, 0.0155], ["N", 0.5051, 0.3344, 0.0133], ["N", 0.671, 0.6638, 0.0093], ["N", 0.8369, 0.0006, 0.0143], ["N", 0.6717, 0.1732, 0.013], ["N", 0.8374, 0.5022, 0.0131], ["N", 0.0015, 0.834, 0.0129], ["N", 0.0008, 0.3342, 0.0146], ["Ga", 0.1678, 0.6676, 0.0558], ["Ga", 0.3339, 0.0011, 0.0551], ["Ga", 0.1678, 0.1679, 0.0541], ["Ga", 0.3343, 0.5003, 0.0557], ["Ga", 0.5022, 0.8345, 0.0559], ["Ga", 0.5007, 0.3338, 0.0547], ["Ga", 0.6675, 0.6662, 0.0529], ["Ga", 0.833, 0.9993, 0.0551], ["Ga", 0.6679, 0.1683, 0.0549], ["Ga", 0.8326, 0.5006, 0.0549], ["Ga", 0.9988, 0.8323, 0.0545], ["Ga", 0.0002, 0.3326, 0.0558], ["N", 0.0, 0.5, 0.0686], ["N", 0.1667, 0.8333, 0.0686], ["N", 0.0, 0.0, 0.0686], ["N", 0.1667, 0.3333, 0.0686], ["N", 0.3333, 0.6667, 0.0686], ["N", 0.3333, 0.1667, 0.0686], ["N", 0.5, 0.5, 0.0686], ["N", 0.6667, 0.8333, 0.0686], ["N", 0.5, 0.0, 0.0686], ["N", 0.6667, 0.3333, 0.0686], ["N", 0.8333, 0.6667, 0.0686], ["N", 0.8333, 0.1667, 0.0686], ["Ga", 0.0, 0.5, 0.1101], ["Ga", 0.1667, 0.8333, 0.1101], ["Ga", 0.0, 0.0, 0.1101], ["Ga", 0.1667, 0.3333, 0.1101], ["Ga", 0.3333, 0.6667, 0.1101], ["Ga", 0.3333, 0.1667, 0.1101], ["Ga", 0.5, 0.5, 0.1101], ["Ga", 0.6667, 0.8333, 0.1101], ["Ga", 0.5, 0.0, 0.1101], ["Ga", 0.6667, 0.3333, 0.1101], ["Ga", 0.8333, 0.6667, 0.1101], ["Ga", 0.8333, 0.1667, 0.1101], ["N", 0.1667, 0.6667, 0.1237], ["N", 0.3333, 1.0, 0.1237], ["N", 0.1667, 0.1667, 0.1237], ["N", 0.3333, 0.5, 0.1237], ["N", 0.5, 0.8333, 0.1237], ["N", 0.5, 0.3333, 0.1237], ["N", 0.6667, 0.6667, 0.1237], ["N", 0.8333, 1.0, 0.1237], ["N", 0.6667, 0.1667, 0.1237], ["N", 0.8333, 0.5, 0.1237], ["N", 0.0, 0.8333, 0.1237], ["N", 1.0, 0.3333, 0.1237], ["Ga", 0.1667, 0.6667, 0.1652], ["Ga", 0.3333, 1.0, 0.1652], ["Ga", 0.1667, 0.1667, 0.1652], ["Ga", 0.3333, 0.5, 0.1652], ["Ga", 0.5, 0.8333, 0.1652], ["Ga", 0.5, 0.3333, 0.1652], ["Ga", 0.6667, 0.6667, 0.1652], ["Ga", 0.8333, 1.0, 0.1652], ["Ga", 0.6667, 0.1667, 0.1652], ["Ga", 0.8333, 0.5, 0.1652], ["Ga", 0.0, 0.8333, 0.1652], ["Ga", 1.0, 0.3333, 0.1652], ["N", 0.0, 0.5, 0.1788], ["N", 0.1667, 0.8333, 0.1788], ["N", 0.0, 0.0, 0.1788], ["N", 0.1667, 0.3333, 0.1788], ["N", 0.3333, 0.6667, 0.1788], ["N", 0.3333, 0.1667, 0.1788], ["N", 0.5, 0.5, 0.1788], ["N", 0.6667, 0.8333, 0.1788], ["N", 0.5, 0.0, 0.1788], ["N", 0.6667, 0.3333, 0.1788], ["N", 0.8333, 0.6667, 0.1788], ["N", 0.8333, 0.1667, 0.1788], ["Ga", 0.0, 0.5, 0.2202], ["Ga", 0.1667, 0.8333, 0.2202], ["Ga", 0.0, 0.0, 0.2202], ["Ga", 0.1667, 0.3333, 0.2202], ["Ga", 0.3333, 0.6667, 0.2202], ["Ga", 0.3333, 0.1667, 0.2202], ["Ga", 0.5, 0.5, 0.2202], ["Ga", 0.6667, 0.8333, 0.2202], ["Ga", 0.5, 0.0, 0.2202], ["Ga", 0.6667, 0.3333, 0.2202], ["Ga", 0.8333, 0.6667, 0.2202], ["Ga", 0.8333, 0.1667, 0.2202], ["N", 0.1667, 0.6667, 0.2338], ["N", 0.3333, 1.0, 0.2338], ["N", 0.1667, 0.1667, 0.2338], ["N", 0.3333, 0.5, 0.2338], ["N", 0.5, 0.8333, 0.2338], ["N", 0.5, 0.3333, 0.2338], ["N", 0.6667, 0.6667, 0.2338], ["N", 0.8333, 1.0, 0.2338], ["N", 0.6667, 0.1667, 0.2338], ["N", 0.8333, 0.5, 0.2338], ["N", 0.0, 0.8333, 0.2338], ["N", 1.0, 0.3333, 0.2338], ["H", 0.3333, 1.0, 0.2554], ["H", 0.1667, 0.1667, 0.2554], ["H", 0.3333, 0.5, 0.2554], ["H", 0.5, 0.8333, 0.2554], ["H", 0.6667, 0.6667, 0.2554], ["H", 0.6667, 0.1667, 0.2554], ["H", 0.8333, 0.5, 0.2554], ["H", 0.0, 0.8333, 0.2554], ["H", 1.0, 0.3333, 0.2554], ["N", 0.893, 0.6343, 0.9563], ["Si", 0.9849, 0.5019, 0.9017], ["Al", 0.6743, 0.3481, 0.772], ["Al", 0.0025, 0.1788, 0.6539], ["O", 0.6226, 0.173, 0.7657], ["Al", 0.2283, 0.4124, 0.7633], ["Si", 0.5953, 0.6423, 0.7055], ["O", 0.294, 0.5908, 0.776], ["O", 0.6177, 0.3021, 0.8588], ["Si", 0.5322, 0.9486, 0.6504], ["Si", 0.6364, 0.2313, 0.6658], ["Si", 0.7735, 0.7302, 0.7963], ["O", 0.7901, 0.784, 0.8282], ["Al", 0.9903, 0.8827, 0.6445], ["N", 0.5766, 0.9395, 0.8332], ["Si", 0.4534, 0.378, 0.7388], ["Al", 0.4921, 0.2194, 0.8335], ["O", 0.6754, 0.2988, 0.6351], ["O", 0.8584, 0.1632, 0.9622], ["O", 0.8664, 0.6597, 0.7898], ["O", 0.1749, 0.847, 0.962], ["O", 0.3225, 0.6233, 0.6316], ["O", 0.5733, 0.1647, 0.9091], ["N", 0.09, 0.8038, 0.6326], ["N", 0.4374, 0.8907, 0.7744], ["O", 0.9397, 0.8508, 0.8712], ["Si", 0.5152, 0.8535, 0.9493], ["Si", 0.7111, 0.6219, 0.6488], ["O", 0.3404, 0.7268, 0.7283], ["N", 0.4508, 0.4808, 0.7113], ["Al", 0.2288, 0.0092, 0.8346], ["Si", 0.3703, 0.2995, 0.9383], ["O", 0.7983, 0.176, 0.809], ["O", 0.5497, 0.7201, 0.683], ["O", 0.0298, 0.0482, 0.6328], ["O", 0.4151, 0.8444, 0.6718], ["N", 0.1089, 0.6303, 0.9237], ["Al", 0.1796, 0.3661, 0.9045], ["Si", 0.9922, 0.1896, 0.7243], ["O", 0.3265, 0.7664, 0.8235], ["O", 0.5647, 0.3471, 0.8014], ["O", 0.8581, 0.42, 0.7771], ["O", 0.9718, 0.8821, 0.682], ["O", 0.7554, 0.3146, 0.6925], ["O", 0.0514, 0.5155, 0.6355], ["N", 0.8948, 0.0376, 0.9148], ["Al", 0.5202, 0.5534, 0.9021], ["O", 0.0634, 0.5907, 0.8181], ["O", 0.2277, 0.0203, 0.691], ["N", 0.7236, 0.6035, 0.6864], ["N", 0.0028, 0.0403, 0.7265], ["O", 0.8682, 0.1714, 0.6334], ["Al", 0.8598, 0.105, 0.8843], ["O", 0.609, 0.6078, 0.7926], ["N", 0.6768, 0.8821, 0.9584], ["O", 0.171, 0.859, 0.8574], ["O", 0.3844, 0.1746, 0.9566], ["Al", 0.0467, 0.0214, 0.9255], ["Si", 0.4913, 0.4479, 0.7972], ["O", 0.0428, 0.3945, 0.8941], ["N", 0.8093, 0.4203, 0.9048], ["O", 0.9802, 0.6401, 0.6842], ["O", 0.0151, 0.6316, 0.8744], ["O", 0.3374, 0.2242, 0.7246], ["O", 0.145, 0.1932, 0.6804], ["N", 0.5071, 0.2431, 0.6827], ["Si", 0.9043, 0.7149, 0.6985], ["O", 0.6912, 0.7567, 0.7277], ["N", 0.3923, 0.0455, 0.8167], ["O", 0.9294, 0.7569, 0.7304], ["O", 0.6179, 0.9963, 0.7245], ["Si", 0.6897, 0.2674, 0.8856], ["Si", 0.3517, 0.4821, 0.8505], ["Si", 0.7454, 0.0838, 0.8378], ["Si", 0.3001, 0.7331, 0.7609], ["O", 0.4694, 0.0098, 0.628], ["N", 0.3793, 0.3905, 0.7692], ["Al", 0.4381, 0.874, 0.7081], ["Si", 0.3235, 0.5262, 0.953], ["Si", 0.3811, 0.1252, 0.7058], ["N", 0.6176, 0.404, 0.7405], ["O", 0.0635, 0.8499, 0.9144], ["N", 0.8751, 0.2092, 0.7423], ["N", 0.4864, 0.6209, 0.866], ["Al", 0.1758, 0.6966, 0.848], ["O", 0.8162, 0.5722, 0.6337], ["O", 0.8229, 0.8652, 0.7767], ["O", 0.9202, 0.179, 0.6907], ["N", 0.4666, 0.3615, 0.9082], ["O", 0.1628, 0.4285, 0.965], ["N", 0.4013, 0.4285, 0.9625], ["O", 0.2534, 0.3472, 0.8715], ["Al", 0.3243, 0.2452, 0.8859], ["O", 0.2347, 0.5094, 0.8368], ["O", 0.6615, 0.3391, 0.9585], ["Al", 0.4626, 0.7725, 0.8546], ["Si", 0.0953, 0.0384, 0.6983], ["O", 0.0785, 0.3651, 0.7852], ["Al", 0.8608, 0.8654, 0.7419], ["O", 0.806, 0.7853, 0.6366], ["Al", 0.7422, 0.5018, 0.9325], ["O", 0.2199, 0.4803, 0.6779], ["O", 0.5907, 0.8539, 0.6335], ["Al", 0.9814, 0.6032, 0.7859], ["N", 0.4095, 0.0147, 0.7246], ["Al", 0.5415, 0.1663, 0.9443], ["Al", 0.7637, 0.1625, 0.7099], ["O", 0.0674, 0.9874, 0.8251], ["Al", 0.4891, 0.6794, 0.6494], ["O", 0.1389, 0.6933, 0.7662], ["Al", 0.1694, 0.5251, 0.8055], ["O", 0.5106, 0.0016, 0.9614], ["Si", 0.8356, 0.0188, 0.9486], ["N", 0.3896, 0.6957, 0.9641], ["N", 0.546, 0.5578, 0.6363], ["O", 0.6777, 0.6088, 0.9195], ["Si", 0.4422, 0.9254, 0.8113], ["O", 0.4656, 0.8373, 0.9169], ["O", 0.3008, 0.7213, 0.8746], ["Si", 0.1817, 0.491, 0.6461], ["N", 0.2017, 0.2016, 0.9192], ["Si", 0.9186, 0.923, 0.8419], ["Si", 0.0395, 0.7931, 0.8805], ["Si", 0.056, 0.7288, 0.9423], ["Al", 0.2675, 0.3747, 0.6979], ["Al", 0.9965, 0.6335, 0.6482], ["N", 0.8662, 0.037, 0.8498], ["O", 0.9683, 0.9881, 0.9608], ["O", 0.6439, 0.0849, 0.6693], ["Al", 0.8872, 0.2704, 0.779], ["N", 0.3282, 0.5334, 0.9168], ["O", 0.3302, 0.1621, 0.8555], ["O", 0.1478, 0.3406, 0.6323], ["N", 0.7579, 0.1751, 0.8696], ["Si", 0.5225, 0.0276, 0.7507], ["Al", 0.2977, 0.6868, 0.9113], ["O", 0.1556, 0.3337, 0.7287], ["O", 0.4014, 0.411, 0.826], ["Al", 0.6529, 0.4011, 0.7033]]}, "structure_after_r2scan": {"lattice_angstrom": [[9.567, 5.524, 0.0], [-9.567, 5.524, 0.0], [0.0, 0.0, 47.169]], "sites_fractional": [["Ga", 0.0046, 0.4993, 0.5941], ["Ga", 0.1591, 0.8292, 0.5974], ["Ga", 0.9975, 0.0055, 0.5941], ["Ga", 0.1659, 0.3327, 0.5932], ["Ga", 0.3337, 0.6631, 0.5926], ["Ga", 0.3345, 0.1663, 0.5884], ["Ga", 0.5076, 0.5028, 0.5978], ["Ga", 0.6624, 0.835, 0.5954], ["Ga", 0.4959, 0.9996, 0.5911], ["Ga", 0.6707, 0.3281, 0.5982], ["Ga", 0.8383, 0.6745, 0.5966], ["Ga", 0.8342, 0.1667, 0.5976], ["N", 0.1687, 0.667, 0.5814], ["N", 0.3239, 0.9957, 0.5801], ["N", 0.1676, 0.1685, 0.5808], ["N", 0.3376, 0.4961, 0.5812], ["N", 0.4965, 0.8301, 0.5797], ["N", 0.5052, 0.3341, 0.583], ["N", 0.6684, 0.6699, 0.5816], ["N", 0.8288, 0.9992, 0.5817], ["N", 0.669, 0.1655, 0.5811], ["N", 0.8352, 0.5006, 0.5831], ["N", 0.9979, 0.8394, 0.5805], ["N", 0.9997, 0.3331, 0.5808], ["Ga", 0.1668, 0.6672, 0.5398], ["Ga", 0.331, 0.9975, 0.5388], ["Ga", 0.1653, 0.1665, 0.5388], ["Ga", 0.3348, 0.4994, 0.5398], ["Ga", 0.5001, 0.8324, 0.5389], ["Ga", 0.5033, 0.3361, 0.5401], ["Ga", 0.6675, 0.6678, 0.5404], ["Ga", 0.8318, 0.9996, 0.5402], ["Ga", 0.6686, 0.1677, 0.5401], ["Ga", 0.8334, 0.5004, 0.5407], ["Ga", 0.9991, 0.8336, 0.5399], ["Ga", 0.9988, 0.333, 0.5396], ["N", 0.0, 0.5, 0.5262], ["N", 0.1667, 0.8333, 0.5262], ["N", 0.0, 0.0, 0.5262], ["N", 0.1667, 0.3333, 0.5262], ["N", 0.3333, 0.6667, 0.5262], ["N", 0.3333, 0.1667, 0.5262], ["N", 0.5, 0.5, 0.5262], ["N", 0.6667, 0.8333, 0.5262], ["N", 0.5, 0.0, 0.5262], ["N", 0.6667, 0.3333, 0.5262], ["N", 0.8333, 0.6667, 0.5262], ["N", 0.8333, 0.1667, 0.5262], ["Ga", 0.0, 0.5, 0.4847], ["Ga", 0.1667, 0.8333, 0.4847], ["Ga", 0.0, 0.0, 0.4847], ["Ga", 0.1667, 0.3333, 0.4847], ["Ga", 0.3333, 0.6667, 0.4847], ["Ga", 0.3333, 0.1667, 0.4847], ["Ga", 0.5, 0.5, 0.4847], ["Ga", 0.6667, 0.8333, 0.4847], ["Ga", 0.5, 0.0, 0.4847], ["Ga", 0.6667, 0.3333, 0.4847], ["Ga", 0.8333, 0.6667, 0.4847], ["Ga", 0.8333, 0.1667, 0.4847], ["N", 0.1667, 0.6667, 0.4711], ["N", 0.3333, 1.0, 0.4711], ["N", 0.1667, 0.1667, 0.4711], ["N", 0.3333, 0.5, 0.4711], ["N", 0.5, 0.8333, 0.4711], ["N", 0.5, 0.3333, 0.4711], ["N", 0.6667, 0.6667, 0.4711], ["N", 0.8333, 1.0, 0.4711], ["N", 0.6667, 0.1667, 0.4711], ["N", 0.8333, 0.5, 0.4711], ["N", 0.0, 0.8333, 0.4711], ["N", 1.0, 0.3333, 0.4711], ["Ga", 0.1667, 0.6667, 0.4296], ["Ga", 0.3333, 1.0, 0.4296], ["Ga", 0.1667, 0.1667, 0.4296], ["Ga", 0.3333, 0.5, 0.4296], ["Ga", 0.5, 0.8333, 0.4296], ["Ga", 0.5, 0.3333, 0.4296], ["Ga", 0.6667, 0.6667, 0.4296], ["Ga", 0.8333, 1.0, 0.4296], ["Ga", 0.6667, 0.1667, 0.4296], ["Ga", 0.8333, 0.5, 0.4296], ["Ga", 0.0, 0.8333, 0.4296], ["Ga", 1.0, 0.3333, 0.4296], ["N", 0.0, 0.5, 0.4161], ["N", 0.1667, 0.8333, 0.4161], ["N", 0.0, 0.0, 0.4161], ["N", 0.1667, 0.3333, 0.4161], ["N", 0.3333, 0.6667, 0.4161], ["N", 0.3333, 0.1667, 0.4161], ["N", 0.5, 0.5, 0.4161], ["N", 0.6667, 0.8333, 0.4161], ["N", 0.5, 0.0, 0.4161], ["N", 0.6667, 0.3333, 0.4161], ["N", 0.8333, 0.6667, 0.4161], ["N", 0.8333, 0.1667, 0.4161], ["Ga", 0.0, 0.5, 0.3746], ["Ga", 0.1667, 0.8333, 0.3746], ["Ga", 0.0, 0.0, 0.3746], ["Ga", 0.1667, 0.3333, 0.3746], ["Ga", 0.3333, 0.6667, 0.3746], ["Ga", 0.3333, 0.1667, 0.3746], ["Ga", 0.5, 0.5, 0.3746], ["Ga", 0.6667, 0.8333, 0.3746], ["Ga", 0.5, 0.0, 0.3746], ["Ga", 0.6667, 0.3333, 0.3746], ["Ga", 0.8333, 0.6667, 0.3746], ["Ga", 0.8333, 0.1667, 0.3746], ["N", 0.1667, 0.6667, 0.361], ["N", 0.3333, 1.0, 0.361], ["N", 0.1667, 0.1667, 0.361], ["N", 0.3333, 0.5, 0.361], ["N", 0.5, 0.8333, 0.361], ["N", 0.5, 0.3333, 0.361], ["N", 0.6667, 0.6667, 0.361], ["N", 0.8333, 1.0, 0.361], ["N", 0.6667, 0.1667, 0.361], ["N", 0.8333, 0.5, 0.361], ["N", 0.0, 0.8333, 0.361], ["N", 1.0, 0.3333, 0.361], ["H", 0.3333, 1.0, 0.3394], ["H", 0.1667, 0.1667, 0.3394], ["H", 0.3333, 0.5, 0.3394], ["H", 0.5, 0.8333, 0.3394], ["H", 0.6667, 0.6667, 0.3394], ["H", 0.6667, 0.1667, 0.3394], ["H", 0.8333, 0.5, 0.3394], ["H", 0.0, 0.8333, 0.3394], ["H", 1.0, 0.3333, 0.3394], ["Ga", 0.0137, 0.4967, 0.9997], ["Ga", 0.1677, 0.8349, 0.0009], ["Ga", 0.9964, 0.9977, 0.0003], ["Ga", 0.172, 0.3453, 0.9995], ["Ga", 0.3406, 0.6761, 0.0039], ["Ga", 0.3358, 0.1683, 0.9991], ["Ga", 0.484, 0.4902, 0.9982], ["Ga", 0.6652, 0.8332, 0.9982], ["Ga", 0.5024, 0.0026, 0.0024], ["Ga", 0.6708, 0.3386, 0.9993], ["Ga", 0.843, 0.662, 0.9945], ["Ga", 0.8348, 0.1663, 0.0015], ["N", 0.1676, 0.6689, 0.0143], ["N", 0.3342, 0.0031, 0.0136], ["N", 0.1673, 0.1688, 0.011], ["N", 0.3347, 0.5058, 0.0166], ["N", 0.5079, 0.8421, 0.016], ["N", 0.5008, 0.3335, 0.0131], ["N", 0.6661, 0.6601, 0.0088], ["N", 0.8321, 0.9966, 0.0144], ["N", 0.6682, 0.1711, 0.0133], ["N", 0.841, 0.4981, 0.0125], ["N", 0.9979, 0.832, 0.0129], ["N", 0.9989, 0.3289, 0.0154], ["Ga", 0.1659, 0.6662, 0.0554], ["Ga", 0.3332, 0.0006, 0.0551], ["Ga", 0.1666, 0.1674, 0.054], ["Ga", 0.3338, 0.5002, 0.0562], ["Ga", 0.502, 0.8346, 0.0561], ["Ga", 0.5003, 0.3339, 0.0545], ["Ga", 0.6668, 0.6653, 0.0526], ["Ga", 0.8326, 0.999, 0.0551], ["Ga", 0.6675, 0.1681, 0.0549], ["Ga", 0.8345, 0.5001, 0.054], ["Ga", 0.9983, 0.8322, 0.0543], ["Ga", 1.0, 0.3332, 0.0556], ["N", 0.0, 0.5, 0.0686], ["N", 0.1667, 0.8333, 0.0686], ["N", 0.0, 0.0, 0.0686], ["N", 0.1667, 0.3333, 0.0686], ["N", 0.3333, 0.6667, 0.0686], ["N", 0.3333, 0.1667, 0.0686], ["N", 0.5, 0.5, 0.0686], ["N", 0.6667, 0.8333, 0.0686], ["N", 0.5, 0.0, 0.0686], ["N", 0.6667, 0.3333, 0.0686], ["N", 0.8333, 0.6667, 0.0686], ["N", 0.8333, 0.1667, 0.0686], ["Ga", 0.0, 0.5, 0.1101], ["Ga", 0.1667, 0.8333, 0.1101], ["Ga", 0.0, 0.0, 0.1101], ["Ga", 0.1667, 0.3333, 0.1101], ["Ga", 0.3333, 0.6667, 0.1101], ["Ga", 0.3333, 0.1667, 0.1101], ["Ga", 0.5, 0.5, 0.1101], ["Ga", 0.6667, 0.8333, 0.1101], ["Ga", 0.5, 0.0, 0.1101], ["Ga", 0.6667, 0.3333, 0.1101], ["Ga", 0.8333, 0.6667, 0.1101], ["Ga", 0.8333, 0.1667, 0.1101], ["N", 0.1667, 0.6667, 0.1237], ["N", 0.3333, 1.0, 0.1237], ["N", 0.1667, 0.1667, 0.1237], ["N", 0.3333, 0.5, 0.1237], ["N", 0.5, 0.8333, 0.1237], ["N", 0.5, 0.3333, 0.1237], ["N", 0.6667, 0.6667, 0.1237], ["N", 0.8333, 1.0, 0.1237], ["N", 0.6667, 0.1667, 0.1237], ["N", 0.8333, 0.5, 0.1237], ["N", 0.0, 0.8333, 0.1237], ["N", 1.0, 0.3333, 0.1237], ["Ga", 0.1667, 0.6667, 0.1652], ["Ga", 0.3333, 1.0, 0.1652], ["Ga", 0.1667, 0.1667, 0.1652], ["Ga", 0.3333, 0.5, 0.1652], ["Ga", 0.5, 0.8333, 0.1652], ["Ga", 0.5, 0.3333, 0.1652], ["Ga", 0.6667, 0.6667, 0.1652], ["Ga", 0.8333, 1.0, 0.1652], ["Ga", 0.6667, 0.1667, 0.1652], ["Ga", 0.8333, 0.5, 0.1652], ["Ga", 0.0, 0.8333, 0.1652], ["Ga", 1.0, 0.3333, 0.1652], ["N", 0.0, 0.5, 0.1788], ["N", 0.1667, 0.8333, 0.1788], ["N", 0.0, 0.0, 0.1788], ["N", 0.1667, 0.3333, 0.1788], ["N", 0.3333, 0.6667, 0.1788], ["N", 0.3333, 0.1667, 0.1788], ["N", 0.5, 0.5, 0.1788], ["N", 0.6667, 0.8333, 0.1788], ["N", 0.5, 0.0, 0.1788], ["N", 0.6667, 0.3333, 0.1788], ["N", 0.8333, 0.6667, 0.1788], ["N", 0.8333, 0.1667, 0.1788], ["Ga", 0.0, 0.5, 0.2202], ["Ga", 0.1667, 0.8333, 0.2202], ["Ga", 0.0, 0.0, 0.2202], ["Ga", 0.1667, 0.3333, 0.2202], ["Ga", 0.3333, 0.6667, 0.2202], ["Ga", 0.3333, 0.1667, 0.2202], ["Ga", 0.5, 0.5, 0.2202], ["Ga", 0.6667, 0.8333, 0.2202], ["Ga", 0.5, 0.0, 0.2202], ["Ga", 0.6667, 0.3333, 0.2202], ["Ga", 0.8333, 0.6667, 0.2202], ["Ga", 0.8333, 0.1667, 0.2202], ["N", 0.1667, 0.6667, 0.2338], ["N", 0.3333, 1.0, 0.2338], ["N", 0.1667, 0.1667, 0.2338], ["N", 0.3333, 0.5, 0.2338], ["N", 0.5, 0.8333, 0.2338], ["N", 0.5, 0.3333, 0.2338], ["N", 0.6667, 0.6667, 0.2338], ["N", 0.8333, 1.0, 0.2338], ["N", 0.6667, 0.1667, 0.2338], ["N", 0.8333, 0.5, 0.2338], ["N", 0.0, 0.8333, 0.2338], ["N", 1.0, 0.3333, 0.2338], ["H", 0.3333, 1.0, 0.2554], ["H", 0.1667, 0.1667, 0.2554], ["H", 0.3333, 0.5, 0.2554], ["H", 0.5, 0.8333, 0.2554], ["H", 0.6667, 0.6667, 0.2554], ["H", 0.6667, 0.1667, 0.2554], ["H", 0.8333, 0.5, 0.2554], ["H", 0.0, 0.8333, 0.2554], ["H", 1.0, 0.3333, 0.2554], ["N", 0.891, 0.6249, 0.9576], ["Si", 0.9712, 0.5004, 0.9007], ["Al", 0.6694, 0.3312, 0.7722], ["Al", 0.9942, 0.1669, 0.6558], ["O", 0.6119, 0.1577, 0.7655], ["Al", 0.2268, 0.4053, 0.7655], ["Si", 0.5929, 0.6348, 0.7072], ["O", 0.3089, 0.5898, 0.7734], ["O", 0.6045, 0.3022, 0.8603], ["Si", 0.5199, 0.9276, 0.6504], ["Si", 0.626, 0.2139, 0.6664], ["Si", 0.7727, 0.7146, 0.7984], ["O", 0.7926, 0.7641, 0.8308], ["Al", 0.9856, 0.8671, 0.6454], ["N", 0.5479, 0.9129, 0.8322], ["Si", 0.4494, 0.3718, 0.7403], ["Al", 0.4789, 0.2207, 0.8348], ["O", 0.654, 0.2695, 0.6347], ["O", 0.8534, 0.1642, 0.9631], ["O", 0.8621, 0.6406, 0.7921], ["O", 0.1696, 0.8411, 0.9625], ["O", 0.3243, 0.6092, 0.6326], ["O", 0.5578, 0.1608, 0.9098], ["N", 0.0768, 0.7809, 0.6327], ["N", 0.4177, 0.881, 0.774], ["O", 0.9382, 0.8659, 0.8742], ["Si", 0.5006, 0.8512, 0.9494], ["Si", 0.7068, 0.5929, 0.6506], ["O", 0.3129, 0.7214, 0.7268], ["N", 0.4456, 0.4799, 0.7142], ["Al", 0.2198, 0.0064, 0.836], ["Si", 0.3407, 0.2906, 0.939], ["O", 0.7826, 0.1576, 0.8094], ["O", 0.5579, 0.712, 0.6827], ["O", 0.0164, 0.0305, 0.634], ["O", 0.4056, 0.8237, 0.6723], ["N", 0.0993, 0.6303, 0.9223], ["Al", 0.1648, 0.3661, 0.9015], ["Si", 0.9867, 0.1768, 0.7264], ["O", 0.2823, 0.7607, 0.8199], ["O", 0.5695, 0.3378, 0.8014], ["O", 0.85, 0.3998, 0.7789], ["O", 0.9606, 0.8664, 0.6827], ["O", 0.7439, 0.2951, 0.6936], ["O", 0.0548, 0.5052, 0.637], ["N", 0.8743, 0.0307, 0.9152], ["Al", 0.5171, 0.5462, 0.9047], ["O", 0.0488, 0.5592, 0.8234], ["O", 0.2175, 0.0105, 0.6908], ["N", 0.7189, 0.5884, 0.6887], ["N", 0.9978, 0.0269, 0.7279], ["O", 0.8652, 0.1658, 0.6346], ["Al", 0.8247, 0.079, 0.8841], ["O", 0.6065, 0.5975, 0.7945], ["N", 0.6639, 0.8842, 0.9593], ["O", 0.1621, 0.8588, 0.86], ["O", 0.3661, 0.172, 0.9574], ["Al", 0.0267, 0.0149, 0.9244], ["Si", 0.4947, 0.4351, 0.798], ["O", 0.0334, 0.3999, 0.8909], ["N", 0.7972, 0.4102, 0.9059], ["O", 0.9835, 0.6338, 0.6867], ["O", 0.9931, 0.6326, 0.875], ["O", 0.3279, 0.2251, 0.7227], ["O", 0.1321, 0.1784, 0.6814], ["N", 0.4999, 0.2347, 0.6827], ["Si", 0.8997, 0.7019, 0.7002], ["O", 0.6889, 0.7491, 0.7294], ["N", 0.3827, 0.045, 0.8179], ["O", 0.9262, 0.7459, 0.7321], ["O", 0.6011, 0.9834, 0.7246], ["Si", 0.6739, 0.2584, 0.8859], ["Si", 0.373, 0.4796, 0.8505], ["Si", 0.7178, 0.0613, 0.8374], ["Si", 0.2915, 0.7208, 0.7603], ["O", 0.4462, 0.9756, 0.6277], ["N", 0.3743, 0.3743, 0.7715], ["Al", 0.4204, 0.8691, 0.7077], ["Si", 0.2957, 0.5262, 0.9537], ["Si", 0.3708, 0.1199, 0.7053], ["N", 0.6103, 0.3896, 0.7412], ["O", 0.0511, 0.8488, 0.9163], ["N", 0.8705, 0.1929, 0.7454], ["N", 0.4927, 0.613, 0.8698], ["Al", 0.1541, 0.6949, 0.8489], ["O", 0.809, 0.5348, 0.6396], ["O", 0.8239, 0.8508, 0.7791], ["O", 0.9097, 0.1648, 0.6929], ["N", 0.4457, 0.3554, 0.9106], ["O", 0.1401, 0.452, 0.97], ["N", 0.3519, 0.408, 0.9652], ["O", 0.2474, 0.3507, 0.8694], ["Al", 0.3082, 0.2409, 0.8868], ["O", 0.3154, 0.5571, 0.8298], ["O", 0.6476, 0.333, 0.9595], ["Al", 0.4437, 0.7384, 0.8518], ["Si", 0.0835, 0.0243, 0.6989], ["O", 0.0861, 0.3721, 0.7885], ["Al", 0.8574, 0.8534, 0.7439], ["O", 0.8061, 0.7527, 0.6349], ["Al", 0.7368, 0.4915, 0.9346], ["O", 0.2177, 0.462, 0.6792], ["O", 0.588, 0.8391, 0.6338], ["Al", 0.9674, 0.5719, 0.7909], ["N", 0.3968, 0.0108, 0.7247], ["Al", 0.5226, 0.1635, 0.9446], ["Al", 0.7566, 0.1485, 0.7135], ["O", 0.0577, 0.9847, 0.8266], ["Al", 0.4919, 0.6635, 0.6499], ["O", 0.13, 0.6547, 0.7724], ["Al", 0.1929, 0.5591, 0.8049], ["O", 0.4975, 0.0004, 0.9617], ["Si", 0.8231, 0.0181, 0.949], ["N", 0.3823, 0.695, 0.9653], ["N", 0.5445, 0.5379, 0.6371], ["O", 0.6647, 0.5966, 0.9251], ["Si", 0.4195, 0.9164, 0.8111], ["O", 0.4465, 0.8322, 0.9173], ["O", 0.2841, 0.6996, 0.8719], ["Si", 0.1835, 0.4776, 0.6475], ["N", 0.1793, 0.1969, 0.9184], ["Si", 0.9077, 0.916, 0.8428], ["Si", 0.0286, 0.7955, 0.8823], ["Si", 0.0499, 0.7259, 0.9425], ["Al", 0.264, 0.3572, 0.7007], ["Al", 0.9909, 0.6139, 0.6508], ["N", 0.8366, 0.0141, 0.8499], ["O", 0.9569, 0.9863, 0.9608], ["O", 0.6283, 0.0657, 0.6686], ["Al", 0.8922, 0.2613, 0.7822], ["N", 0.3039, 0.526, 0.9181], ["O", 0.3165, 0.1516, 0.8582], ["O", 0.1464, 0.3279, 0.6329], ["N", 0.7292, 0.1549, 0.8694], ["Si", 0.5074, 0.0163, 0.7507], ["Al", 0.2843, 0.6818, 0.9092], ["O", 0.1491, 0.3206, 0.731], ["O", 0.4208, 0.3915, 0.8294], ["Al", 0.6471, 0.3869, 0.7042]]}, "definitions": "The barrier for holes is the channel's valence edge less the insulator's, and that for electrons is the insulator's conduction edge less the channel's. By our own rule, the glass's valence edge passes over one filled level for every 20 anions, which in oxides usually puts it 0.2 to 0.7 eV under the highest, and with nitrogen can put it further. Its conduction edge passes over up to as many empty levels that are spread over fewer than ten atoms.", "run_times": ["r²SCAN and HSE06 on the channel's crystal (4 atoms): 11 s on 16 vCPUs (Intel Xeon).", "melt, quench and vibrations of the glass with PET-MAD, 6 runs (126 atoms): 1,967 to 2,327 s each on 4 vCPUs (Intel Xeon).", "r²SCAN relaxation of the glass in the DFT code, 6 runs (126 atoms): 115 to 253 s each on 16 vCPUs (AMD EPYC, Intel Xeon).", "levels of the glass in the DFT code, once with HSE06 and twice with dielectric-dependent PBE0, 6 runs (126 atoms): 173 to 290 s each on 16 vCPUs (AMD EPYC, Intel Xeon).", "melt and quench of the insulator on the channel with PET-MAD, 10 runs (307 atoms): 826 to 2,222 s each on 16 vCPUs (AMD EPYC, Intel Xeon).", "r²SCAN relaxation of the stack in the DFT code, 10 runs (397 atoms): 378 to 1,148 s each on 16 vCPUs (Intel Xeon)."]}